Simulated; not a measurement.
{"formula": "Sc3AgZn2", "space_group": "P4/mmm", "property": "plasma frequency and Fermi velocity", "method": {"name": "r²SCAN", "program": "The DFT code and BoltzTraP2 26.3.1", "known_error": "In our tests on 28 metals, its plasma frequencies missed the measured ones by 13% in the median and were mostly too high, most of all in the magnets Fe and FeSn, at 1.7 and 2.6 times the measured."}, "notes": ["BoltzTraP2 interpolated the bands from 429 irreducible k-points. The sums over the Fermi surface are at 300 K, without spin–orbit coupling. The plasma frequency is Drude's, unscreened. All electrons are taken to have one mean free path λ, which isn't calculated. Correlations that make electrons heavier are left out."], "structure": {"cell": {"a": 3.353, "c": 10.109}, "sites": [["Sc", "1a", 0, 0, 0], ["Sc", "2g", 0, 0, 0.3265], ["Ag", "1d", 0.5, 0.5, 0.5], ["Zn", "2h", 0.5, 0.5, 0.1611]], "relaxed_in": "r²SCAN", "starting_structure": "a calculated one from the Alexandria database"}, "values": {"plasma_frequency_eV": 4.08, "rms_fermi_velocity_1e5_m_per_s": 4.13, "resistivity_times_mean_free_path_1e-16_ohm_m2": 12.8, "lowest_plasma_frequency_eV": 3.82, "highest_plasma_frequency_eV": 4.21, "resistivity_times_mean_free_path_along_best_axis_1e-16_ohm_m2": 12.1, "resistivity_times_mean_free_path_along_worst_axis_1e-16_ohm_m2": 14.3}, "ground_state": {"method": "r²SCAN", "program": "dft", "energy_above_hull_meV_per_atom": 0, "magnetic_order": "none"}, "notes_on_the_results": {"notes": ["The plasma frequency is 4.21 eV in the ab plane and 3.82 along c, with a root mean square of 4.08. On their own k-mesh, these sums have 0.71 states per eV and atom at the Fermi level.", "The resistivity times λ is 12.1 × 10⁻¹⁶ Ω m² in the ab plane and 14.3 along c, with a harmonic mean of 12.8."]}, "run_times": {"this_property": ["r²SCAN single point with band energies, 2 runs (6 atoms, 392 k-points): 12 s (bands at 72 k-points) and 16 s (bands at 180 k-points) on 4 vCPUs (AMD EPYC).", "r²SCAN single point with band energies, 3 runs (6 atoms, 392 k-points): from 9 s (bands at 320 k-points) to 10 s (bands at 429 k-points) on 16 vCPUs (AMD EPYC), summing to 28 s.", "BoltzTraP2, band interpolation and Boltzmann transport, 3 runs (6 atoms, 5 bands): from 8 s (180 irreducible k-points) to 9 s (429 irreducible k-points) on 4 vCPUs (Intel Xeon), summing to 26 s.", "Together these used 11 vCPU-minutes."]}}